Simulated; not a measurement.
{"formula": "NiZn2Si2", "space_group": "C2/m", "property": "electric field gradients and quadrupole couplings", "method": {"name": "r²SCAN", "program": "our DFT code", "known_error": "In our tests on 74 crystals, 83 quadrupole couplings of various elements lay typically 10% from the measured ones, and within 25% four times in five, though small ones can be far off."}, "notes": ["The gradients are for atoms at rest. Vzz is the tensor's principal value of largest size. A coupling is the size of eQVzz/h, for the isotope's tabulated quadrupole moment Q (Stone, IAEA, INDC(NDS)-0833, 2021). A site's number counts its element's sites in the structure's order.", "The gradient at Ni is less sure than the known error says. In our repeats of gradients over 0.3 × 10²¹ V/m² that passed our other checks, our DFT code's and VASP's sizes differed by over a quarter at 17 of 48 sites of Ni and 12 of 44 of Ir, against 4% of all others."], "caution": "Some of these results are doubtful; see the notes after them.", "structure": {"cell": {"a": 8.51, "b": 3.619, "c": 9.13, "beta": 96.87}, "sites": [["Ni", "4i", 0.1936, 0, 0.3152], ["Zn", "4i", 0.0951, 0, 0.6989], ["Zn", "4i", 0.4305, 0, 0.8511], ["Si", "4i", 0.2808, 0, 0.0857], ["Si", "4i", 0.3616, 0, 0.5361]], "relaxed_in": "r²SCAN", "starting_structure": "a calculated one from the Alexandria database"}, "values": {"sites": {"Ni": {"Vzz_1e21_V_per_m2": 1.55, "asymmetry": 0.91, "isotope": "61Ni", "quadrupole_coupling_size_MHz": 6.06, "highest_NQR_line_MHz": 3.42}, "Zn1": {"Vzz_1e21_V_per_m2": 6.51, "asymmetry": 0.93, "Vzz_axis": "at 84° to its shortest bond (to Ni)", "isotope": "67Zn", "quadrupole_coupling_size_MHz": 19.2, "highest_NQR_line_MHz": 5.14}, "Zn2": {"Vzz_1e21_V_per_m2": 2.86, "asymmetry": 0.66, "Vzz_axis": "towards a neighbouring Si", "isotope": "67Zn", "quadrupole_coupling_size_MHz": 8.43, "highest_NQR_line_MHz": 2.36}, "Si1": {"Vzz_1e21_V_per_m2": -2.06, "asymmetry": 0.16}, "Si2": {"Vzz_1e21_V_per_m2": -1.94, "asymmetry": 0.89}}}, "ground_state": {"method": "r²SCAN", "program": "our DFT code", "energy_above_hull_meV_per_atom": 115, "magnetic_order": "none"}, "notes_on_the_results": {"notes": ["At Ni, Si1 and Si2, a coarser mesh of k-points may change the gradient by up to a quarter, or by 0.04 × 10²¹ V/m² where it is small.", "Where the asymmetry is near 1, Vzz's sign and axis say little."]}, "run_times": {"this_property": ["Our DFT code, r²SCAN single point with electric field gradients, 2 runs (10 atoms): 9 s (1,440 k-points) and 20 s (3,072 k-points) on 16 vCPUs (AMD EPYC)."]}}